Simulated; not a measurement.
{"subject": "a clean grain boundary", "material": "Sn (β-tin)", "boundary": "(503)[010] symmetric tilt boundary", "method": "Plane-wave PAW DFT in our DFT code, at 0 K, without vibrations or spin–orbit coupling. The cell is a periodic bicrystal of 80 atoms, with two equivalent boundaries about 16 Å apart. r²SCAN relaxed its atoms (to 0.01 eV/Å, from a shaken start in place of the program's test for saddles) and its third vector, with the other two held at r²SCAN's bulk lattice. The boundary's energy is the bicrystal's excess over the perfect crystal, on the same k-points in the plane. The work of separation is the energy to part one boundary into two faces in the same repeat, so it has no plastic work and no larger reconstruction. The faces are as the cut leaves them, and may keep part of the boundary. r²SCAN relaxed the faces on a coarser mesh, and their energy is on the bicrystal's. The values in PBEsol and RPBE are single points on r²SCAN's structures, scaled evenly to each method's own bulk volume. The bicrystal's mesh has 66 k-points, a Gaussian smearing of 0.15 eV is extrapolated to none, and the smooth cutoff's middle is 450 eV in r²SCAN, 450 eV in PBEsol and 450 eV in RPBE. The search for lower electronic states was on for these energies.", "search": "Potentials only proposed the structures. 13,602 trials, many with annealing, varied the grains' slide and the boundary's number of atoms, in repeats of up to 2 coincidence cells. Most ran on the learned potential NEP89, and the learned potential PET-MAD ranked the best. The first two searches, which were independent, ended on the same energy. r²SCAN relaxed 4 candidates, and this is the lowest that ended soundly, or the simplest within 0.003 J/m² plus 0.7% of it. The cut is the weakest that the potential found among 52 flat and wavy ones, with the two weakest compared in r²SCAN.", "lab_check": "This sort missed its lab check, of clean boundaries in metals. The median of three of our higher-energy boundaries stood for a polycrystal. The energies were measured hot, and ours are at 0 K. Works of separation are unchecked.", "our_tests": "These are of samples from all our crystals. Of 62 boundaries searched again, about three times as long and from other seeds, 4 fell by 3 to 5% in energy and no other by over 1%. In 30, grains 1.7 times as thick changed the energy by 1.3% on average (at most 6.5%), and the excess volume by 0.03 Å (10% of its mean). Relaxing 13 again, with no symmetry and the program's own tolerances and test for saddles, left 12 within 0.5%, while one grain of the other transformed. On six, VASP's r²SCAN was within 3% of our DFT code's in the work of separation, and in the energy within 4%, or 0.003 J/m² for a twin of 0.02.", "doubts": ["In our r²SCAN single points α-tin lies about 0.12 eV an atom below β-tin, and the simple hexagonal form only 0.006 above, so open or wide cores may be favoured.", "Some of these results are doubtful; see the notes after them."], "geometry": {"relation": "The upper grain is the lower one turned by 180° about the boundary's normal.", "disorientation_deg": 84, "lower_grain's_directions": {"x": "[010]", "y": "[-305]"}, "r²SCAN_lattice_constants_A": [5.883, 5.883, 3.189], "in_series": ["symmetric tilt about [010], at 84° (the tilt angle, which is 0° on (001))"]}, "boundary_energy_J_m2": {"r²SCAN": 0.214, "PBEsol": 0.234, "RPBE": 0.161}, "work_of_separation_J_m2": {"r²SCAN": 0.74, "PBEsol": 0.89, "RPBE": 0.44}, "agreement": "The methods agree on the sign of the boundary's energy, and span 34% of r²SCAN's value. The methods agree on the sign of the work of separation, and span 61% of r²SCAN's value.", "r²SCAN_plain_faces": {"about": "r²SCAN relaxed the perfect crystal's slab, 14 Å thick or more and in its smallest repeat, at the flat cut on this plane that the potential found weakest. Where the grains' planes differ, it's the mean of their two slabs. The work to those faces is the work of that cleaving less the boundary's energy. ", "work_of_cleaving_the_perfect_crystal_J_m2": 0.9, "work_of_separation_to_those_faces_J_m2": 0.69}, "r²SCAN_form": {"about": "A bond joins atoms within 4.12 Å. An atom is disturbed if its nearest shells, of twelve or more atoms, lie, as a root mean square, over a tenth of the shortest bond from their places in either grain. A hole's radius is the distance from its middle to the nearest nucleus. Counts are for one boundary.", "excess_volume_A3_per_A2": 0.09, "repeat_in_coincidence_cells": 1, "repeat's_area_A2": 70.0, "the_boundary's_plane_is": "a mirror", "disturbed_atoms_per_nm2": 31.4, "net_bonds_missing_per_nm2": -4.3, "bonds_cut_in_separation_per_nm2": 22.9, "shortest_distances_A": {"bicrystal": {"Sn–Sn": 2.92}, "bulk": {"Sn–Sn": 3.05}}, "roomiest_hole's_radius_A": {"bicrystal": 2.62, "bulk": 2.27}}, "r²SCAN_sites": {"about": "The 12 most disturbed of the boundary's unlike sites, and then the bulk's.", "columns": ["element", "height_over_the_boundary_A", "in_each_repeat", "bonds", "shortest_bond_A", "mean_bond_A", "voronoi_volume_A3", "bader_charge_e"], "rows": [["Sn", 0.0, 1, 13, 3.02, 3.54, 26.6, -0.03], ["Sn", 0.0, 1, 7, 2.95, 3.21, 29.1, 0.04], ["Sn", 1.46, 2, 9, 2.92, 3.31, 27.0, -0.01], ["Sn", 0.0, 1, 11, 2.95, 3.5, 28.6, 0.03], ["Sn", 0.0, 1, 11, 3.02, 3.42, 26.4, -0.03], ["Sn", 1.54, 2, 12, 3.02, 3.53, 29.2, 0.04], ["Sn", 1.59, 2, 9, 2.99, 3.31, 27.5, -0.03], ["Sn", 2.22, 2, 9, 2.97, 3.38, 28.5, -0.01], ["Sn", 3.15, 2, 12, 3.03, 3.51, 28.3, 0.03], ["Sn", 2.57, 2, 12, 2.99, 3.52, 28.1, -0.01], ["Sn", 3.86, 2, 10, 2.99, 3.4, 27.5, -0.02], ["Sn", 3.08, 2, 9, 3.05, 3.34, 28.2, -0.03], ["Sn", "bulk", null, 10, 3.05, 3.37, 27.6, 0.0]]}, "r²SCAN_other_forms": [{"repeat_in_coincidence_cells": 1, "boundary_energy_J_m2": 0.255, "excess_volume_A3_per_A2": 0.24}, {"repeat_in_coincidence_cells": 1, "boundary_energy_J_m2": 0.262, "excess_volume_A3_per_A2": 0.26}], "r²SCAN_structure": {"about": "The relaxed bicrystal, in Cartesian Å. One boundary lies at z = 15.86, and the other at about 0.", "cell": [[5.883, 0.0, 0.0], [-2.942, 11.892, 0.0], [0.0, 0.0, 31.728]], "atoms": ["Sn 0.00 6.66 0.00", "Sn 2.94 6.86 0.00", "Sn 2.94 10.38 0.00", "Sn 0.00 9.68 0.00", "Sn 0.00 3.41 1.46", "Sn 2.94 0.65 1.54", "Sn 2.94 3.95 1.59", "Sn 0.00 0.54 2.22", "Sn 2.94 8.71 2.57", "Sn 0.00 9.41 3.08", "Sn 0.00 5.98 3.15", "Sn 2.94 6.02 3.86", "Sn 2.94 2.42 4.29", "Sn 0.00 3.04 4.69", "Sn 2.94 11.12 4.91", "Sn 0.00 11.50 5.30", "Sn 0.00 7.86 5.77", "Sn 2.94 8.35 6.23", "Sn 2.94 4.60 6.55", "Sn 0.00 5.09 6.99", "Sn 0.00 1.36 7.27", "Sn 2.94 1.83 7.89", "Sn 0.00 10.06 7.98", "Sn 2.94 10.53 8.60", "Sn 2.94 6.80 8.88", "Sn 0.00 7.30 9.31", "Sn 0.00 3.54 9.64", "Sn 2.94 4.04 10.10", "Sn 2.94 0.39 10.57", "Sn 0.00 0.78 10.96", "Sn 2.94 8.85 11.17", "Sn 0.00 9.47 11.57", "Sn 0.00 5.88 12.00", "Sn 2.94 5.91 12.72", "Sn 2.94 2.49 12.78", "Sn 0.00 3.18 13.29", "Sn 2.94 11.35 13.64", "Sn 0.00 7.94 14.27", "Sn 0.00 11.24 14.32", "Sn 2.94 8.48 14.40", "Sn 2.94 5.24 15.86", "Sn 0.00 5.03 15.86", "Sn 0.00 1.51 15.86", "Sn 2.94 2.21 15.86", "Sn 2.94 8.48 17.32", "Sn 0.00 11.24 17.41", "Sn 0.00 7.94 17.45", "Sn 2.94 11.35 18.09", "Sn 0.00 3.18 18.44", "Sn 2.94 2.49 18.94", "Sn 2.94 5.91 19.01", "Sn 0.00 5.88 19.72", "Sn 0.00 9.47 20.15", "Sn 2.94 8.85 20.56", "Sn 0.00 0.78 20.77", "Sn 2.94 0.39 21.16", "Sn 2.94 4.04 21.63", "Sn 0.00 3.54 22.09", "Sn 0.00 7.30 22.41", "Sn 2.94 6.80 22.85", "Sn 2.94 10.53 23.13", "Sn 0.00 10.06 23.75", "Sn 2.94 1.83 23.84", "Sn 0.00 1.36 24.46", "Sn 0.00 5.09 24.74", "Sn 2.94 4.60 25.18", "Sn 2.94 8.35 25.50", "Sn 0.00 7.86 25.96", "Sn 0.00 11.50 26.43", "Sn 2.94 11.12 26.82", "Sn 0.00 3.04 27.04", "Sn 2.94 2.42 27.44", "Sn 2.94 6.02 27.87", "Sn 0.00 5.98 28.58", "Sn 0.00 9.41 28.65", "Sn 2.94 8.71 29.15", "Sn 0.00 0.54 29.50", "Sn 2.94 3.95 30.14", "Sn 2.94 0.65 30.18", "Sn 0.00 3.41 30.27"]}, "notes_on_the_results": {"doubts": ["With all its atoms free, the cleaved cell's thin grains or its second boundary changed, and r²SCAN's work of separation was 0.73 J/m². So the half of it around that boundary was held, which can leave the work a few per cent high.", "The grains are distorted even in their middles (an atom's neighbours lie up to 0.16 Å from their places), so the two boundaries interact. ", "Its other forms may differ from it only in their grains' thickness.", "55% of the cell's atoms fit neither grain, so this is a wide layer, perhaps of another phase, whose energy needn't be a sharp boundary's and may depend on the cell.", "So small an energy is sensitive to the k-points. "]}, "run_times": ["search for the boundary's low forms, on the learned potential NEP89 (in LAMMPS) and the learned potential PET-MAD, 4 runs: 748 to 974 s each on 16 vCPUs (AMD EPYC, Intel Xeon).", "r²SCAN relaxation of the bulk, in our DFT code (2 atoms): 117 s on 16 vCPUs (AMD EPYC).", "r²SCAN relaxation of one form of the boundary, with single points of it and of the perfect crystal, in our DFT code, 4 runs (76 to 80 atoms): 353 to 766 s each on 16 vCPUs (AMD EPYC, Intel Xeon).", "r²SCAN single points of the bicrystal and the perfect crystal, in our DFT code, 3 runs (76 to 80 atoms): 20 to 31 s each on one H100.", "search for the weakest cut, on the learned potential PET-MAD, 2 runs (80 atoms): 49 to 73 s each on 16 vCPUs (Intel Xeon).", "r²SCAN relaxation and single point of the cleaved cell, in our DFT code, 5 runs (36 to 80 atoms): 22 to 50 s each on one H100.", "PBEsol relaxation of the bulk, in our DFT code (2 atoms): 77 s on 16 vCPUs (AMD EPYC).", "PBEsol single points of the bicrystal and the perfect crystal, in our DFT code (80 atoms): 20 s on one H100.", "PBEsol single point of the cleaved cell, in our DFT code (80 atoms): 19 s on one H100.", "RPBE relaxation of the bulk, in our DFT code (2 atoms): 103 s on 16 vCPUs (AMD EPYC).", "RPBE single points of the bicrystal and the perfect crystal, in our DFT code (80 atoms): 24 s on one H100.", "RPBE single point of the cleaved cell, in our DFT code (80 atoms): 18 s on one H100.", "search for the perfect crystal's weakest flat cut, on the learned potential PET-MAD (36 atoms): 25 s on 8 vCPUs (Intel Xeon)."]}